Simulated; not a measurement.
{"formula": "NdAlGe", "space_group": "I4_1md", "property": "relaxed structure and ground state", "method": {"name": "optB88-vdW", "program": "VASP 6.6.1", "in_general": "The crystal is relaxed with density functional theory in VASP, a plane-wave PAW code, using optB88-vdW, a nonlocal van der Waals functional, with spin. DFT starts from a learned potential's guess (PET-MAD or PET-OMat) where that lies near the starting structure, and from the starting structure too where the guess goes far. A few collinear magnetic orders are tried wherever a moment survives, and the relaxation keeps the starting symmetry unless such an order lowers it. All this is at 0 K, for perfectly ordered crystals, without zero-point energy, spin–orbit coupling or a Hubbard U. VASP gives the energies, forces and stresses, and our own optimiser moves the atoms and the cell, with the stress corrected for the finite cutoff.", "caveats": ["Holding 4f in the core can leave false steps in formation energy against La and Lu, which keep it in the valence. We haven't measured them in optB88-vdW. A frozen 4f shell overstates the lanthanides' contraction. In our r²SCAN tests against measured cells, insulators' volumes were typically 2% too large with Pr or Nd and 1 to 2% too small with Dy to Tm, against 0.5% too large with Y, La or Lu.", "Our PAW files hold the 4f electrons of Nd in the core, as those of a trivalent ion, so its 4f moments and levels are left out unless a method treats that shell by name."]}, "notes": ["Nd is calculated as trivalent, with its 4f electrons held in the core, so their moment and levels are left out.", "Holding 4f in the core can leave false steps in formation energy against La and Lu, which keep it in the valence. We haven't measured them in optB88-vdW. A frozen 4f shell overstates the lanthanides' contraction. In our r²SCAN tests against measured cells, insulators' volumes were typically 2% too large with Pr or Nd and 1 to 2% too small with Dy to Tm, against 0.5% too large with Y, La or Lu."], "structure": {"cell": {"a": 4.27, "c": 14.712}, "sites": [["Nd", "4a", 0, 0, 0], ["Al", "4a", 0, 0, 0.416], ["Ge", "4a", 0, 0, 0.5822]], "relaxed_in": "optB88-vdW", "starting_structure": "a calculated one from the Materials Project", "before_relaxation": {"space_group": "I4_1md", "cell": {"a": 4.268, "c": 14.655}, "sites": [["Nd", "4a", 0, 0, 0], ["Al", "4a", 0, 0, 0.416], ["Ge", "4a", 0, 0, 0.5821]]}}, "values": {"volume_Å3_per_atom": 22.36, "density_g_per_cm3": 6.04, "formation_energy_eV_per_atom": -0.719, "band_gap_eV": 0.0, "magnetic_order_without_4f_moments": "none"}, "notes_on_the_results": {"notes": ["Relaxed NdAlGe: space group I4_1md, 6 atoms in the primitive cell, 22.36 Å³ per atom, 6.04 g/cm³", "Neighbours: Nd has 6 Al (2 at 3.24 and 4 at 3.26 Å) and 6 Ge (4 at 3.25 and 2 at 3.26 Å). Al has 3 Ge (1 at 2.44 and 2 at 2.47 Å) and 6 Nd (2 at 3.24 and 4 at 3.26 Å). Ge has 3 Al (1 at 2.44 and 2 at 2.47 Å) and 6 Nd (4 at 3.25 and 2 at 3.26 Å).", "Formation energy: −0.719 eV per atom, from double hcp Nd (space group P6_3/mmc), fcc Al (space group Fm-3m) and Ge (space group Fd-3m).", "Magnetism: no moments. No lower state came from starting with parallel spins. Nd's 4f moment is left out, since its 4f electrons are held in the core.", "Band gap (optB88-vdW): none, as the valence and conduction bands overlap, by at least 0.22 eV. The density of states at the Fermi level, averaged over about 0.1 eV, is 0.07 per eV per atom."]}, "run_times": {"this_calculation": ["VASP, optB88-vdW single point, 4 runs (6 atoms): from 29 s (36 k-points, spin-polarised, light settings) to 57 s (400 k-points) on 16 vCPUs (AMD EPYC), summing to 2.7 min.", "The learned potential PET-OMat, finite-difference Hessian to precondition DFT's relaxation, 3 runs (6 atoms): 7 s each on 4 vCPUs (Intel Xeon), summing to 21 s.", "VASP, optB88-vdW relaxation, 3 runs (6 atoms): from 60 s (64 k-points, 4 steps) to 2.3 min (400 k-points, 3 steps) on 16 vCPUs, summing to 4.5 min.", "VASP, optB88-vdW single point with band energies (6 atoms, 400 k-points, bands at 477 k-points): 2.5 min on 16 vCPUs (Intel Xeon).", "Together these used 2.6 vCPU-hours."]}}